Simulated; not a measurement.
{"material": "amorphous SiO₂/largely crystalline HfO₂ with an oxide layer of 50% In and 50% Li", "family": "dipole layers between amorphous silica and largely crystalline hafnia", "design": {"dopant": "Li", "codopant": "In", "share": 50}, "added_cations_1e14_per_cm2": {"In": 3.63, "Li": 3.63}, "method": "Learned potentials made this structure. NEP89 quenched the two films, and PET-MAD relaxed them, and then, with every mass set to 25 u, melted the middle of the stack at 5000 K, held it at 3200 K for 4.5 ps, cooled it to 1400 K in 9 ps and then to 100 K, and relaxed it. r²SCAN at 500 eV (PAW, Γ point, dipole correction) then relaxed it for up to 12 steps, towards 0.12 eV/Å. Atoms tagged 0 stayed where the potentials put them, and those tagged 2 moved as one body. The undoped stacks' and crystalline oxides' values were calculated beforehand in the DFT code, with the same PAW files. A threshold shift is the vacuum step of a blank, which is the same stack with a layer of HfO₂, less this stack's.", "check_against_measurements": "This method missed its check: for six elements, differences between mean shifts were 0.32 V off, where 0.25 was allowed and predicting no change gives 0.44. That supports a large change's direction, and not its size. The other quantities are unchecked. No measured shift was compared for In. No measured shift was compared for Li.", "limits": "There is no silicon channel, gate metal or fixed charge, and the layer was put at the interface by hand. The potentials have no explicit long-range electrostatics. PET-MAD's energies favour large dipoles more than r²SCAN's do, so it probably exaggerates differences between layers. The slab's free faces can set its gap. The melt's height is fixed by an assumed volume for each oxide, which the added thickness mostly repeats.", "note": "This is one small glass. Its step scatters from glass to glass by 0.6 to 1.2 V, depending on the layer, so only the mean of many is a prediction. A state's shares are as the DFT code divides it among the atoms, and another division would give other shares.", "zero_of_the_shifts": "The blank only adds HfO₂ to HfO₂, which should shift nothing, yet its vacuum step lies 0.26 ± 0.05 V from that of the stack with no layer, for an unknown cause. So the zero of these shifts is unsure by about that much, and those from the blank were mostly more negative than the measured ones.", "threshold_shift_of_all_cells_V": {"mean": -0.662, "standard_error": 0.074, "cells": 127, "mean_from_the_stack_with_no_layer": -0.394}, "r2SCAN": {"vacuum_step_hafnia_less_silica_eV": -0.08, "slab_gap_eV": 2.728, "highest_filled_state_shares": {"O": 0.95, "Si": 0.0, "Hf": 0.05, "In": 0.0, "Li": 0.0}, "lowest_empty_state_shares": {"O": 0.54, "Si": 0.04, "Hf": 0.07, "In": 0.32, "Li": 0.03}, "threshold_shift_V": -1.491, "largest_force_left_eV_per_angstrom": 0.537, "dopants": {"In": {"effective_coordination_number": 4.77, "oxygen_bond_angstrom": 2.15, "share_of_its_oxygens_on_Si": 0.22, "share_of_its_oxygens_on_Hf": 0.89}, "Li": {"effective_coordination_number": 2.89, "oxygen_bond_angstrom": 1.978, "share_of_its_oxygens_on_Si": 0.64, "share_of_its_oxygens_on_Hf": 0.43}}, "Si_O_Si_bridges": 41, "oxygens_on_one_Si": 14, "O_O_bonds": 0}, "structure_from_the_learned_potentials": {"cell_angstrom": [10.5, 10.5, 28.0], "elements": "O Si Si O O Si Si O O Si O O O O O O Si Si O O O O O Si O O O O O Si O O Si Si Si O O O O O Si O Si O O Si O Si O O O O O O Si Si Si O Si O Si O O O O O Si Si Si O O O O O O O Hf O O Hf Hf O Hf O Hf O O Hf O O O Hf O O Hf O Hf O O Hf O O O O Hf O O O Hf Hf O O O Hf O Hf O Hf O O O Hf O Hf O Hf O O O Hf O O Hf O O Hf O Hf O O O Hf O O In Li O O In In O O Li O Li O O In O Li", "tags": "0111011010010010000011001111000001011000110100110100011000110100110110001221211212112121121222211112112222122112222121112112211212111221221121221111111111111111", "positions_angstrom": [[3.617, 1.126, 7.265], [0.614, 1.334, 13.299], [9.148, 0.117, 11.473], [8.283, 0.749, 10.254], [2.63, 7.328, 5.438], [6.98, 5.648, 11.493], [2.905, 1.106, 11.163], [6.095, 4.151, 5.675], [6.257, 4.595, 12.422], [1.507, 3.139, 6.061], [9.418, 0.23, 5.892], [1.703, 8.008, 9.824], [2.141, 4.634, 5.822], [0.182, 6.115, 5.884], [6.038, 2.892, 10.092], [10.441, 2.784, 5.728], [6.279, 2.517, 5.865], [1.749, 6.162, 6.214], [7.219, 9.412, 6.744], [8.988, 1.961, 7.815], [2.58, 10.049, 10.985], [0.478, 2.646, 14.196], [2.459, 2.173, 5.164], [8.832, 9.543, 6.844], [9.666, 1.195, 12.542], [4.761, 8.386, 11.04], [8.262, 5.184, 10.578], [2.042, 4.13, 17.038], [9.32, 8.074, 6.448], [2.61, 7.685, 8.534], [4.846, 8.746, 6.205], [6.202, 2.205, 7.464], [6.778, 5.261, 6.666], [5.726, 5.332, 16.393], [9.443, 6.507, 6.82], [0.174, 1.452, 9.737], [4.54, 1.016, 11.282], [1.699, 2.822, 7.656], [9.465, 6.393, 8.451], [7.808, 2.2, 5.414], [8.709, 7.938, 12.362], [5.827, 6.092, 10.38], [3.26, 8.761, 5.981], [9.628, 7.28, 11.11], [5.09, 1.649, 5.149], [9.194, 1.832, 6.19], [2.696, 1.946, 9.799], [1.372, 9.013, 11.043], [9.324, 9.931, 8.343], [0.448, 5.178, 10.496], [3.969, 6.852, 8.847], [2.619, 8.9, 7.459], [6.53, 4.688, 8.165], [8.119, 9.439, 12.022], [5.378, 2.432, 11.542], [3.077, 2.262, 8.292], [6.088, 8.315, 7.111], [6.265, 6.781, 6.621], [9.577, 6.006, 10.058], [1.892, 1.654, 12.291], [3.602, 1.123, 5.634], [4.11, 3.437, 11.78], [8.343, 5.433, 6.321], [1.749, 6.509, 7.822], [5.406, 5.531, 14.83], [7.405, 6.966, 12.366], [5.746, 3.326, 8.542], [9.391, 0.942, 9.018], [5.168, 7.46, 9.818], [5.972, 8.356, 8.744], [3.092, 10.142, 5.131], [4.138, 3.494, 8.392], [7.699, 8.142, 17.297], [0.306, 7.969, 20.845], [0.354, 9.72, 22.8], [1.837, 6.075, 19.215], [1.72, 9.719, 21.325], [1.651, 8.121, 12.406], [6.929, 1.521, 17.02], [6.969, 2.712, 21.344], [8.341, 6.314, 17.892], [5.558, 0.967, 20.855], [5.985, 0.648, 14.388], [5.311, 6.673, 17.151], [9.561, 4.463, 22.436], [2.968, 8.561, 14.74], [8.413, 9.716, 22.865], [0.54, 4.586, 18.573], [5.474, 9.844, 17.214], [8.08, 4.462, 21.057], [10.081, 3.744, 16.665], [6.969, 6.213, 21.343], [3.156, 9.717, 22.86], [8.415, 6.216, 22.865], [1.72, 2.718, 21.323], [6.804, 9.791, 19.202], [1.473, 7.872, 18.365], [6.219, 1.97, 12.858], [6.823, 2.717, 19.224], [6.972, 9.714, 21.339], [9.444, 0.628, 17.691], [0.92, 5.898, 14.256], [5.599, 2.712, 22.816], [5.554, 4.462, 20.857], [1.719, 6.219, 21.325], [2.835, 7.969, 21.041], [7.35, 5.028, 16.637], [8.084, 7.964, 21.052], [9.559, 7.965, 22.435], [3.48, 2.67, 16.658], [6.899, 6.504, 19.233], [5.555, 7.958, 20.857], [8.414, 2.712, 22.869], [9.561, 0.966, 22.434], [5.6, 6.21, 22.816], [0.896, 8.54, 14.578], [0.304, 4.467, 20.844], [5.767, 1.087, 18.738], [10.341, 6.597, 17.81], [4.982, 4.028, 17.0], [0.356, 2.718, 22.801], [4.365, 4.612, 13.463], [4.104, 2.023, 18.442], [4.302, 4.466, 22.438], [5.598, 9.714, 22.806], [1.005, 4.16, 15.298], [3.468, 8.359, 18.077], [2.838, 0.966, 21.039], [1.017, 8.644, 16.531], [4.302, 7.965, 22.438], [2.108, 0.98, 16.966], [4.37, 1.185, 15.464], [0.736, 0.914, 18.464], [2.833, 4.471, 21.041], [0.355, 6.216, 22.802], [7.811, 10.118, 16.99], [0.308, 0.972, 20.843], [4.304, 0.965, 22.436], [1.372, 9.697, 19.201], [1.192, 2.723, 19.156], [8.086, 0.965, 21.049], [5.615, 8.088, 18.499], [3.157, 2.717, 22.852], [3.157, 6.219, 22.857], [8.19, 3.102, 17.536], [4.214, 4.847, 10.437], [9.032, 4.569, 18.763], [5.314, 9.661, 13.402], [3.931, 8.199, 12.955], [1.241, 6.026, 12.242], [9.641, 7.986, 13.655], [3.069, 3.711, 14.708], [5.186, 3.974, 19.052], [0.862, 10.433, 14.075], [0.749, 3.126, 9.76], [3.408, 6.074, 12.495], [10.449, 9.695, 11.098], [3.43, 9.806, 16.442], [7.645, 10.327, 15.072], [5.918, 9.877, 11.552]]}, "structure_after_r2SCAN": {"cell_angstrom": [10.5, 10.5, 28.0], "elements": "O Si Si O O Si Si O O Si O O O O O O Si Si O O O O O Si O O O O O Si O O Si Si Si O O O O O Si O Si O O Si O Si O O O O O O Si Si Si O Si O Si O O O O O Si Si Si O O O O O O O Hf O O Hf Hf O Hf O Hf O O Hf O O O Hf O O Hf O Hf O O Hf O O O O Hf O O O Hf Hf O O O Hf O Hf O Hf O O O Hf O Hf O Hf O O O Hf O O Hf O O Hf O Hf O O O Hf O O In Li O O In In O O Li O Li O O In O Li", "tags": "0111011010010010000011001111000001011000110100110100011000110100110110001221211212112121121222211112112222122112222121112112211212111221221121221111111111111111", "positions_angstrom": [[3.617, 1.126, 7.265], [0.594, 1.342, 13.235], [9.137, 0.09, 11.417], [8.323, 0.805, 10.216], [2.63, 7.328, 5.438], [7.025, 5.621, 11.466], [2.913, 1.088, 11.086], [6.095, 4.151, 5.675], [6.354, 4.579, 12.441], [1.507, 3.139, 6.061], [9.418, 0.23, 5.892], [1.67, 7.936, 9.811], [2.141, 4.634, 5.822], [0.182, 6.115, 5.884], [6.061, 2.851, 10.062], [10.441, 2.784, 5.728], [6.279, 2.517, 5.865], [1.749, 6.162, 6.214], [7.219, 9.412, 6.744], [8.988, 1.961, 7.815], [2.554, 10.115, 10.581], [0.404, 2.705, 14.039], [2.459, 2.173, 5.164], [8.832, 9.543, 6.844], [9.663, 1.158, 12.474], [4.824, 8.371, 11.084], [8.287, 5.147, 10.541], [2.029, 4.475, 16.608], [9.32, 8.074, 6.448], [2.61, 7.685, 8.534], [4.846, 8.746, 6.205], [6.202, 2.205, 7.464], [6.778, 5.261, 6.666], [5.776, 5.847, 15.695], [9.443, 6.507, 6.82], [0.258, 1.444, 9.631], [4.538, 0.986, 11.253], [1.699, 2.822, 7.656], [9.465, 6.393, 8.451], [7.808, 2.2, 5.414], [8.733, 7.935, 12.297], [5.851, 6.073, 10.368], [3.26, 8.761, 5.981], [9.695, 7.222, 11.106], [5.09, 1.649, 5.149], [9.194, 1.832, 6.19], [2.733, 2.075, 9.824], [1.394, 9.083, 10.932], [9.324, 9.931, 8.343], [0.473, 5.13, 10.398], [3.969, 6.852, 8.847], [2.619, 8.9, 7.459], [6.53, 4.688, 8.165], [8.108, 9.396, 11.875], [5.413, 2.385, 11.512], [3.077, 2.262, 8.292], [6.088, 8.315, 7.111], [6.265, 6.781, 6.621], [9.6, 5.967, 10.034], [1.91, 1.536, 12.246], [3.602, 1.123, 5.634], [4.201, 3.418, 11.808], [8.343, 5.433, 6.321], [1.749, 6.509, 7.822], [5.357, 6.421, 14.193], [7.45, 6.95, 12.304], [5.746, 3.326, 8.542], [9.43, 0.946, 8.999], [5.181, 7.455, 9.834], [5.972, 8.356, 8.744], [3.092, 10.142, 5.131], [4.138, 3.494, 8.392], [7.68, 8.433, 16.946], [0.39, 8.375, 20.417], [0.438, 10.126, 22.371], [1.939, 6.415, 18.796], [1.804, 10.125, 20.896], [1.684, 8.267, 12.304], [6.898, 1.824, 16.534], [7.053, 3.118, 20.915], [8.352, 6.576, 17.459], [5.642, 1.373, 20.426], [6.087, 0.758, 14.411], [5.218, 6.878, 16.799], [9.645, 4.869, 22.007], [3.037, 8.634, 14.545], [8.497, 10.122, 22.437], [0.568, 4.989, 18.163], [5.582, 10.153, 16.66], [8.164, 4.868, 20.628], [10.061, 4.116, 16.261], [7.053, 6.619, 20.915], [3.24, 10.123, 22.431], [8.499, 6.622, 22.437], [1.804, 3.124, 20.894], [6.823, 10.208, 18.746], [1.532, 8.241, 18.118], [6.321, 1.926, 12.762], [6.924, 3.046, 18.766], [7.056, 10.12, 20.91], [9.418, 1.201, 17.437], [0.964, 6.163, 13.957], [5.683, 3.118, 22.387], [5.637, 4.868, 20.428], [1.803, 6.625, 20.896], [2.919, 8.375, 20.612], [7.344, 5.487, 16.034], [8.168, 8.37, 20.623], [9.643, 8.371, 22.006], [3.421, 2.976, 16.183], [6.926, 6.821, 18.804], [5.639, 8.364, 20.428], [8.498, 3.118, 22.44], [9.645, 1.372, 22.006], [5.684, 6.617, 22.387], [0.964, 8.54, 14.354], [0.388, 4.874, 20.415], [5.77, 1.514, 18.294], [10.334, 6.983, 17.546], [5.025, 4.367, 15.534], [0.44, 3.124, 22.372], [4.46, 4.67, 13.416], [4.321, 2.808, 17.942], [4.386, 4.872, 22.009], [5.682, 10.121, 22.378], [0.962, 4.383, 14.883], [3.58, 8.785, 17.79], [2.921, 1.372, 20.61], [1.145, 8.916, 16.295], [4.386, 8.371, 22.009], [2.167, 1.354, 16.706], [4.275, 1.426, 15.128], [0.756, 1.342, 18.178], [2.917, 4.877, 20.613], [0.439, 6.622, 22.373], [7.916, 10.405, 16.759], [0.392, 1.378, 20.415], [4.388, 1.371, 22.007], [1.456, 10.125, 18.817], [1.299, 3.142, 18.76], [8.17, 1.371, 20.62], [5.676, 8.416, 18.061], [3.241, 3.124, 22.423], [3.24, 6.625, 22.428], [8.328, 3.282, 17.093], [4.165, 4.916, 10.561], [9.035, 4.854, 18.318], [5.488, 9.74, 13.439], [4.393, 8.041, 13.137], [1.419, 6.194, 11.942], [9.605, 8.092, 13.614], [2.865, 3.814, 14.27], [5.288, 4.405, 18.701], [0.872, 10.48, 14.044], [0.781, 3.154, 9.727], [3.485, 5.99, 12.223], [10.437, 9.699, 10.982], [3.366, 10.088, 16.063], [7.874, 10.523, 14.863], [5.891, 9.923, 11.572]]}, "run_times": ["melt and quench of 2 cells with the learned potential PET-MAD, 64 runs (160 atoms): 4,083 to 8,524 s each on 4 vCPUs (AMD EPYC).", "r²SCAN relaxation, 127 runs (160 atoms): 105 to 904 s each on 16 vCPUs (AMD EPYC, Intel Xeon).", "HSE06 single point, 4 runs (160 atoms): 442 to 1,433 s each on 16 vCPUs (AMD EPYC, Intel Xeon)."]}